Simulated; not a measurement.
{"formula": "Na2LiBe2H7", "space_group": "P-42_1m", "property": "spin–orbit splittings at the band edges", "method": {"name": "r²SCAN with spin–orbit coupling", "program": "dft", "known_error": "In our tests on 11 semiconductors with no atom heavier than tellurium, r²SCAN's split-off energies were typically 5% under the measured ones (in Carrier and Wei, arXiv:cond-mat/0403409), while its gaps are usually too narrow, and its spin splittings have had only one test against measurement (Sakano et al., arXiv:1205.3005)."}, "notes": ["The bands, and so the gap, were made self-consistent with spin–orbit coupling, with no atom moved.", "Coordinates of k are in the reciprocal axes of the conventional cell.", "The remaining notes are on the crystal's structure and ground state.", "The gap in r²SCAN is typically 20 to 30% too narrow, by our tests."], "structure": {"cell": {"a": 7.209, "c": 4.667}, "sites": [["Na", "4e", 0.1648, 0.6648, 0.4885], ["Li", "2a", 0, 0, 0], ["Be", "4e", 0.3661, 0.8661, 0.0675], ["H", "2c", 0, 0.5, 0.8229], ["H", "4e", 0.3578, 0.8578, 0.7649], ["H", "8f", 0.0742, 0.1999, 0.7898]], "relaxed_in": "r²SCAN", "starting_structure": "a guess, made by putting other elements into another crystal's structure, and relaxing or resizing it with learned potentials"}, "values": {"r²SCAN_gap_without_the_coupling_eV": 5.3, "r²SCAN_gap_with_the_coupling_eV": 5.3, "valence_top_at": "near k = (0.25, 0, 0)", "conduction_bottom_at": "near k = (0.08, 0, 0.5)", "valence_spin_splitting_meV": 0, "conduction_spin_splitting_meV": 0, "conduction_spin_splitting_coefficient_α_eV_Å": "under 0.05"}, "ground_state": {"method": "r²SCAN", "program": "dft", "energy_above_hull_meV_per_atom": 0, "magnetic_order": "none"}, "notes_on_the_results": {"notes": ["Without the coupling, neither edge is a threefold level that lies clear of the other bands, so no split-off energy is given.", "Spins at the valence edge: the band's two branches lie within 1 meV of each other. The edge is a valley away from the k-points at which time reversal makes them meet, so it has no linear coefficient.", "Spins at the conduction edge: the band's two branches lie within 1 meV of each other. Near Z they have no splitting that is linear in k, or one with a coefficient under 0.05 eV Å."]}, "run_times": {"this_property": ["r²SCAN+SOC single point with band energies (24 atoms, 48 k-points, with a search for the band edges over many further k-points): 23 s on 16 vCPUs (Intel Xeon)."]}}